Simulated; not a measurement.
{"formula": "K3SbTe3", "space_group": "P2_13", "property": "Bader charges", "method": {"name": "r²SCAN+rVV10, with Bader's analysis of the density", "program": "our DFT code", "known_error": "In our tests on over 100 crystals, our DFT code's and VASP's mean charges of an element differed by 0.01 e in the median, and by about 0.3 e at most, in perchlorates, where our DFT code's match a calculation with all the electrons."}, "notes": ["A Bader charge is not an oxidation state: in a salt it's usually smaller, and in an alloy it also counts how the atoms share the space.", "Our own script averages the atoms' charges, and gives any maximum of the density on a bond between two like atoms of a non-metal or metalloid to those atoms.", "The values leave out spin–orbit coupling.", "The remaining notes are on the crystal's structure and ground state.", "The gap in r²SCAN+rVV10 is typically 20 to 30% too narrow, by our tests.", "With spin–orbit coupling a gap in r²SCAN+rVV10 is usually too narrow, so it needn't be nearer the real one than the gap without."], "caution": "The crystal's structure or ground state is in some doubt; see the notes after the results.", "structure": {"cell": {"a": 10.303}, "sites": [["K", "4a", 0.0767, 0.0767, 0.0767], ["K", "4a", 0.3176, 0.3176, 0.3176], ["K", "4a", 0.8262, 0.8262, 0.8262], ["Sb", "4a", 0.5319, 0.5319, 0.5319], ["Te", "12b", -0.0003, 0.2258, 0.3864]], "relaxed_in": "r²SCAN+rVV10", "starting_structure": "a measured one from the Crystallography Open Database"}, "values": {"mean_charges_e": {"K": 0.79, "Sb": 0.46, "Te": -0.95}, "mean_basin_volumes_Å3": {"K": 23.1, "Sb": 36.4, "Te": 55.9}}, "ground_state": {"method": "r²SCAN+rVV10", "program": "our DFT code", "energy_above_hull_meV_per_atom": 0, "magnetic_order": "none"}, "notes_on_the_results": {"notes": ["The remaining notes are on the crystal's structure and ground state.", "The ground state's band edges weren't searched for again with spin–orbit coupling, so its gap with that may be too wide."]}, "run_times": {"this_property": ["Our DFT code, r²SCAN+rVV10 single point with Bader charges (28 atoms, 54 k-points): 34 s on 16 vCPUs (AMD EPYC)."]}}